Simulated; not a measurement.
{"fragment": "SiH3CH3", "formula": "SiCH6", "covered_by": "Cl*, 14 in the cell, or 10.3 a nm²", "face": "C54-TiSi₂(111)", "about": "Part of a network of reactions for the thermal atomic layer deposition of TiSi2 on itself. The slab was cut from the crystal at rev-vdW-DF2's lattice (a = 4.805, b = 8.267, c = 8.541 Å), and is 6.9 Å thick, with its lowest 42% of atoms held and Si outermost. In rev-vdW-DF2 it had the lowest surface energy of 26 endings of 9 low-index faces that aren't polar, each in its smallest cell, at chemical potentials midway between those of the film's equilibria with its two neighbouring solids. In rev-vdW-DF2's tests of this slab with Cl, CO and an adatom, a finer k-mesh than the energies' moved an energy of adsorption by up to 0.01 eV (1.1%), a wider cell (where the site was the same) by 0.006 eV (0.5%), and more held layers by 0.04 eV (3.5%), where the percentages are of those energies' mean size. The film is taken to be this form of the crystal, though it may grow in another, or be amorphous.", "method": "Plane-wave PAW DFT in our DFT code. rev-vdW-DF2 made the structures and vibrations, from starts that learned potentials proposed, and r²SCAN+rVV10, optB88-vdW and RPBE are single points on those structures. optB88-vdW is close kin to rev-vdW-DF2, so their agreement shows little. RPBE has no dispersion, so it binds large fragments too weakly, to the slab and to each other. A star marks what is adsorbed. Energies are electronic, with no zero-point energy unless they say so. PET-MAD ran with D3 dispersion. The slab is Ti24Si48, with its lowest 30 atoms held, in a cell of 1.36 nm² by 25 Å, with a dipole correction. Its k-mesh is 2×2 shifted for structures and 3×3 for energies, which are extrapolated from a Gaussian smearing of 0.2 eV. Each energy had a search for lower electronic states. rev-vdW-DF2's also tested for a magnet, and the other methods have spin only where it found one. In a bond or a structure the slab's atoms are marked (s) and the layer's (l), and z is from the slab's highest atom under the layer alone. Atoms count as bonded within 1.22 times the sum of their covalent radii plus 0.1 Å, and hollows of different stacking aren't told apart. Wavenumbers are with the slab held still, so by the reduced mass the stretch of a bond to one of its atoms is too low, by up to about half where that atom is much the lighter. The layer is held still too, so the stretch of a heavy atom's bond to one of its light atoms can be several times too low. The layer's copies are spectators, and whatever the equation names is added to them. Every structure has that same count, which stay whole on the slab but are arranged anew, and its energy is taken against the layer alone, as its own search arranged it, which needn't be the lowest way. What is added can squeeze the spectators into the rest of a small cell, which can cost more than on a wide face at this coverage. Only a metal atom that is added, bare or in a complex, may bond to spectators, and not if one of its ligands is their like. Any other bond to one counts as another species, and so as another step. Whether such a layer would form, or last at a process's temperature, isn't tested here.", "the_layer_alone_in_rev-vdW-DF2": {"copies_by_their_bonds": {"Cl to 1 Si and 1 Ti": 6, "Cl to 1 Si": 6, "Cl to 1 Si and 2 Ti": 2}, "it_rebuilds_the_face": "It moves atoms of the slab by up to about 1.6 Å."}, "known_errors": ["Against 9 binding energies of H, O and small molecules on Ru, Rh and Ir, derived from measurements, the mean absolute error was 0.33 eV (29% of the mean size) in rev-vdW-DF2, 0.49 (43%) in r²SCAN+rVV10, 0.33 (29%) in optB88-vdW and 0.29 (25%) in RPBE. In rev-vdW-DF2, all of them were too strong. RPBE's error is mostly that of NH₃ and two alkanes, which it binds too weakly or not at all. In rev-vdW-DF2, 7 differences between them of over 0.2 eV (0.61 on average) were 25% off, and 100% had the right sign. So rev-vdW-DF2 missed our pass mark (0.2 eV and 25%, with differences under 50% off and 85% right in sign). Trends between faces are barely tested. No measured case had a halogen, a precursor or a large ligand, or was on Mo or a compound.", "That check is of clean faces. Among spectators only two values were checked, water's binding among O on Ru and CO's barrier to burning among O on Rh (with 0.44 of a layer, against the measured 0.5), and the mean absolute error was 0.18 eV (20% of the mean size) in rev-vdW-DF2, 0.33 (37%) in r²SCAN+rVV10, 0.18 (21%) in optB88-vdW and 0.27 (30%) in RPBE. These are too few for a pass.", "A lower arrangement may exist. A fragment that is no step's reactant has seldom had such a start.", "Of 161 random states and tops on covered faces, a search twice as long from another seed found one lower by over 0.1 eV for 29 (18%), by 1.12 eV at most, and only a higher one for 25. It found one for 1 of the 2 that had none.", "In 14 random cases with no spin in the narrower cells, VASP's r²SCAN+rVV10 gave the saddles' heights over their two ends within 0.008 eV of this program's on average (1.0% of their mean size), and 0.04 eV at worst."], "search": "The learned potential PET-MAD relaxed 112 starts, and then 64 changes to the lowest. The starts brought the free molecule down onto the layer or into a hole in it, or took its poses from the clean face, so a lower form may lie behind a barrier. Some were set aside, as one of the slab's atoms left its site (16 starts). Another learned potential relaxed the lowest again. DFT relaxed 3 of the proposed structures.", "reaction": "SiH3CH3(g) → SiH3CH3*", "its_energy_eV": {"covered": {"rev-vdW-DF2": -0.25, "r²SCAN+rVV10": -0.25, "optB88-vdW": -0.36, "RPBE": 0.16, "range": "0.52 eV, 204% of their mean size (0.11 eV without RPBE)", "signs": "differ, but only by RPBE's"}, "clean": {"rev-vdW-DF2": -0.43, "r²SCAN+rVV10": -0.45, "optB88-vdW": -0.43, "RPBE": 0.19}}, "rise_from_the_clean_face_eV": {"rev-vdW-DF2": 0.17, "r²SCAN+rVV10": 0.2, "optB88-vdW": 0.06, "RPBE": -0.03, "range": "0.23 eV, 200% of their mean size (0.14 eV without RPBE)", "signs": "too near zero to tell"}, "in_rev-vdW-DF2": {"bonded": "it lies clear of the slab", "bonded_on_the_clean_face": "Si to 1 Ti; H to 1 Ti", "bonds_to_the_slab_Å": "none, and the nearest contact is 3.83 Å", "own_bonds_Å": {"C1–H2": 1.1, "C1–H3": 1.1, "C1–H4": 1.1, "C1–Si5": 1.88, "Si5–H6": 1.49, "Si5–H7": 1.5, "Si5–H8": 1.49}, "bader_charge_e": 0.0, "bader_charges_e": {"C1": -0.71, "H2": 0.01, "H3": 0.02, "H4": 0.01, "Si5": 2.67, "H6": -0.66, "H7": -0.66, "H8": -0.67}, "work_function_eV": {"the_layer_alone": 5.4, "with_it": 5.45}, "wavenumbers_cm-1": "25 38 48 61 75 115 200 511 513 680 854 856 913 928 930 1237 1407 1410 2150 2154 2156 2951 3024 3029", "to_the_nearest_spectators_Å": ["H2–Cl(l) 2.93", "H3–Cl(l) 3.39", "H7–Cl(l) 3.63"], "structure_Å": "C1 0.00 0.00 3.55; H2 0.26 -0.46 2.58; H3 -0.86 0.66 3.39; H4 -0.31 -0.80 4.23; Si5 1.46 0.95 4.25; H6 2.55 0.01 4.65; H7 2.02 1.91 3.25; H8 1.04 1.72 5.46; Cl(l) 0.26 -2.64 0.62; Cl(l) -2.77 0.72 0.58; Cl(l) 4.43 2.71 0.66"}, "notes": ["SiH3CH3* is bound differently on the clean face (Si to 1 Ti; H to 1 Ti), so the two faces' values are of unlike states."], "notes_on_the_results": {"doubts": ["SiH3CH3*, with the layer, moves an atom of the slab by about 2.01 Å, so it doesn't simply lie on the face as that was cut."]}, "run_times": ["a search for a fragment's layers with the learned potential PET-MAD (96 atoms): 2,036 s on 16 vCPUs (AMD EPYC).", "anneals by molecular dynamics, and relaxations with a learned potential, and not DFT (86 atoms): 77 s on one shared H100.", "relaxations with a learned potential, and not DFT, 2 runs (86 to 94 atoms): 1 to 2 s each on one shared H100.", "rev-vdW-DF2 relaxation of a slab in our DFT code, 8 runs (86 to 94 atoms): 51 to 414 s each on 16 vCPUs (AMD EPYC, Intel Xeon).", "rev-vdW-DF2 single point on a slab in our DFT code, with a search for lower electronic states, 6 runs (86 to 94 atoms): 26 to 484 s each on 16 vCPUs (AMD EPYC, Intel Xeon).", "a search for a fragment's poses with the learned potential PET-MAD (80 atoms): 201 s on 16 vCPUs (AMD EPYC).", "a search for a fragment's poses among spectators with the learned potential PET-MAD (94 atoms): 916 s on 16 vCPUs (AMD EPYC).", "r²SCAN+rVV10 single point on a slab in our DFT code, with a search for lower electronic states, 3 runs (86 to 94 atoms): 192 to 244 s each on 16 vCPUs (AMD EPYC, Intel Xeon).", "optB88-vdW single point on a slab in our DFT code, with a search for lower electronic states, 3 runs (86 to 94 atoms): 54 to 93 s each on 16 vCPUs (AMD EPYC, Intel Xeon).", "RPBE single point on a slab in our DFT code, with a search for lower electronic states, 3 runs (86 to 94 atoms): 30 to 88 s each on 16 vCPUs (AMD EPYC, Intel Xeon).", "rev-vdW-DF2 force constants of an adsorbate by finite differences in our DFT code, 2 runs (94 atoms): 278 to 362 s each on 16 vCPUs (AMD EPYC)."]}